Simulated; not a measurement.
{"formula": "Cr6CN3", "space_group": "R3", "property": "relaxed structure and formation energy", "method": {"name": "r²SCAN", "program": "dft", "known_error": "On magnetic metals in our tests, it missed measured formation enthalpies by 0.08 eV per atom and volumes by 2% on average. Its competing phases and elements may have used any of our builds. Put on one zero, their energies agreed within 0.13 meV per atom in nine of ten, but about one magnetic run in fifty ended in another state."}, "notes": ["A learned potential took the relaxation's first steps, and DFT finished it. No distortion of lower symmetry was looked for, except any that an order of spins or orbitals brings, so the crystal may be unstable against one.", "The hull is built from a list of measured and predicted phases of these elements, in the same method. Most of those were relaxed by a learned potential and then loosely by DFT, which in a few left the potential's cell as it was.", "In our tests the cohesive energies of 22 transition metals missed by 0.4 eV per atom on average, and a compound carries its elements' errors in proportion.", "The states at the Fermi level are averaged over about 0.1 eV.", "A label such as Cr1 counts that element's sites, in the structure's order.", "Our list of phases has no other structure of this formula, so none was compared.", "r²SCAN can give a metal moments that are too large, or that the real one lacks, and can choose the wrong order.", "r²SCAN puts the magnetic metals Cr, Fe and Co too low in energy beside many of their compounds, so this crystal's energy above the hull may be too high."], "caution": "Some of these results are doubtful; see the notes after them.", "structure": {"cell": {"a": 4.883, "c": 14.08}, "sites": [["Cr", "9b", -0.0021, 0.6779, 0], ["Cr", "9b", 0.0165, 0.3457, 0.1676], ["C", "3a", 0, 0, 0.9069], ["N", "3a", 0, 0, 0.0929], ["N", "3a", 0, 0, 0.4074], ["N", "3a", 0, 0, 0.5928]], "relaxed_in": "r²SCAN", "before_relaxation": {"source": "a calculated one from the Alexandria database", "space_group": "R3", "cell": {"a": 4.757, "c": 14.169}, "sites": [["Cr", "9b", 0.0006, 0.6783, 0], ["Cr", "9b", 0.0173, 0.3434, 0.1685], ["C", "3a", 0, 0, 0.908], ["N", "3a", 0, 0, 0.0916], ["N", "3a", 0, 0, 0.4091], ["N", "3a", 0, 0, 0.5931]]}}, "values": {"formation_energy_eV_per_atom": -0.33, "energy_above_hull_meV_per_atom": 189, "cohesive_energy_eV_per_atom": 4.62, "band_gap_eV": 0.0, "states_at_fermi_level_per_eV_per_atom": 0.42, "unenhanced_sommerfeld_coefficient_mJ_per_K2_per_mol_of_atoms": 0.99, "density_g_per_cm3": 6.27, "volume_Å3_per_atom": 9.69, "magnetic_order": "antiferromagnetic", "kind_of_order_is_decided_in_this_method": true, "net_moment_μB_per_formula_unit": 0.0, "dimensions_of_bonding": 3, "is_polar": true, "nearest_neighbours_Å": {"Cr–N": 1.95, "Cr–C": 1.97}, "neighbours": {"Cr1": "3 N (1 at 1.95, 1 at 1.97 and 1 at 2.04 Å), 1 C at 2.04 Å and 12 Cr at 2.72 to 2.89 Å", "Cr2": "3 N (1 at 1.96, 1 at 2.02 and 1 at 2.04 Å), 1 C at 1.97 Å and 12 Cr at 2.70 to 2.91 Å", "C": "6 Cr (3 at 1.97 and 3 at 2.04 Å)", "N1": "6 Cr (3 at 1.96 and 3 at 2.04 Å)", "N2": "6 Cr (3 at 1.97 and 3 at 2.04 Å)", "N3": "6 Cr (3 at 1.95 and 3 at 2.02 Å)"}, "lowest_mixture_of_other_formulas": [{"formula": "CrN", "space_group": "Fm-3m", "share_of_atoms": 0.6, "formation_energy_eV_per_atom": -0.862, "structure_is_from": "the Materials Project"}, {"formula": "Cr3C2", "space_group": "Pnma", "share_of_atoms": 0.25, "formation_energy_eV_per_atom": -0.004, "structure_is_from": "the Materials Project"}, {"formula": "Cr", "share_of_atoms": 0.15}], "energy_above_that_mixture_meV_per_atom": 189}, "notes_on_the_results": {"notes": ["Through its 1 C and 3 N, each Cr shares edges with 4 Cr, and corners with 12 Cr (Cr–N/C–Cr 92 to 173°).", "The formation energy is relative to antiferromagnetic bcc Cr, graphite and N₂ molecules.", "The relaxed crystal is itself among the listed phases, one from Alexandria.", "A non-collinear magnetic order, of which none was calculated, is likely to be lower.", "In its magnetic order, a distortion strains the crystal by up to 1.3% and shifts atoms by up to 0.04 Å, which is averaged out in the structure that is given. Before that averaging, 1/3 of Cr2 has 3 N (1 at 1.94, 1 at 2.02 and 1 at 2.03 Å), 1/3 has 3 N (1 at 1.94 and 2 at 2.05 Å) and 1/3 has 3 N (1 at 1.99, 1 at 2.01 and 1 at 2.04 Å); 1/3 of Cr1 has 3 N (1 at 1.93, 1 at 1.98 and 1 at 2.04 Å), 1/3 has 3 N (1 at 1.96, 1 at 1.98 and 1 at 2.05 Å) and 1/3 has 3 N (1 at 1.94, 1 at 1.95 and 1 at 2.03 Å)."]}, "run_times": {"relaxation_and_ground_state": ["The learned potential PET-OMat, first guess at the structure, which DFT may not use (10 atoms): 6 s on 4 vCPUs (AMD EPYC).", "r²SCAN single point, 4 runs (10 atoms): from 9 s to 21 s (both of those: 100 k-points, spin-polarised) on 4 vCPUs (AMD EPYC), summing to 57 s.", "r²SCAN single point, 38 runs (spin-polarised): from 5 s (10 atoms, 448 k-points, light settings) to 4.7 min (10 atoms, 10×10×10 k-mesh) on 16 vCPUs, summing to 19 min.", "r²SCAN relaxation, 5 runs (spin-polarised): from 21 s (10 atoms, 448 k-points, 7 steps) to 85 s (10 atoms, 10×10×10 k-mesh, 11 steps) on 16 vCPUs (AMD EPYC), summing to 4.2 min.", "r²SCAN single point (10 atoms, 448 k-points, spin-polarised, light settings): 2.7 min on 4 vCPUs (AMD EPYC).", "r²SCAN single point (10 atoms, 448 k-points, spin-polarised, light settings): 95 s on 16 vCPUs (AMD EPYC).", "r²SCAN single point with band energies (20 atoms, 500 k-points, bands at 574 k-points, spin-polarised): 2.1 min on 16 vCPUs (AMD EPYC).", "Together these used 7.4 vCPU-hours."]}}